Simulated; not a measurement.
{"formula": "W2Cr3Mn", "space_group": "R-3m", "property": "magnetic ground state among collinear orders", "method": {"name": "r²SCAN", "program": "dft", "known_error": "On metals of V to Ni other than oxides and halides in our tests, it told rightly whether a magnet has a net moment or is an antiferromagnet in 82 of 96, made strong magnets' net moments 14% too large on average, and gave moments to 13 of 22 that have no magnetic order. Its competing phases and elements may have used any of our builds. Put on one zero, their energies agreed within 0.13 meV per atom in nine of ten, but about one magnetic run in fifty ended in another state."}, "notes": ["The moments are spins alone, and a site's is that within a sphere whose radius is about 0.4 of its atom's shortest bond.", "The values with spin–orbit coupling rest on a further run, with no atom moved and the spins started along c. All the others leave it out.", "r²SCAN puts the magnetic metals Cr, Fe and Co too low in energy beside many of their compounds, so one that has been made can seem unstable, most of all where that element is among its competing phases.", "Plain r²SCAN's moments in the antiferromagnetic metals that we tested were about right where the measured ones are large, but 1 to 2 μB too high where those are about 2 μB or less. Plain r²SCAN also gives moments, small or large, to many metals that have no magnetic order."], "caution": "Some of these results are doubtful; see the notes after them.", "structure": {"cell": {"a": 4.707, "c": 12.168}, "sites": [["W", "6c", 0, 0, 0.3781], ["Cr", "9d", 0.5, 0, 0.5], ["Mn", "3a", 0, 0, 0]], "relaxed_in": "r²SCAN", "starting_structure": "a calculated one from the Alexandria database"}, "values": {"magnetic_order": "antiferromagnetic", "kind_of_order_is_decided_in_this_method": false, "net_moment_μB_per_formula_unit": 0.0, "site_moments_μB": {"W": [0.03, -0.03], "Cr": [0.25, -0.25, 0.0], "Mn": [2.53, -2.53]}, "with_spin_orbit": {"sizes_of_spin_moments_μB": {"Cr": {"from": 0.0, "to": 0.21}, "Mn": 2.5}}, "without_it_on_the_same_k_points": {"sizes_of_spin_moments_μB": {"Cr": {"from": 0.0, "to": 0.26}, "Mn": 2.53}}, "list_of_orders": [{"order": "parallel spins", "energy_meV_per_magnetic_atom": 0}, {"order": "the ground state's order (spins opposed in 2/3 of the Mn–Mn pairs at 4.71 Å and 2/3 at 4.87 Å)", "energy_meV_per_magnetic_atom": 1.3}, {"order": "spins opposed in 2/3 of the Mn–Mn pairs at 4.71 Å and 1/3 at 4.87 Å", "energy_meV_per_magnetic_atom": 2.9}, {"order": "spins opposed in none of the Mn–Mn pairs at 4.71 Å and all at 4.87 Å", "energy_meV_per_magnetic_atom": 45}]}, "ground_state": {"method": "r²SCAN", "program": "dft", "energy_above_hull_meV_per_atom": 234}, "notes_on_the_results": {"notes": ["By their coarse meshes of k-points, the list's energies can be several meV off.", "The magnetic order is undecided, since the lowest states are too close to rank with confidence. One of them has a net moment of 3.2 μB per formula unit, and the values are for another. Spins are opposed in 2/3 of the Mn–Mn pairs at 4.71 Å and in 2/3 at 4.88 Å. The spins form alternating (012) layers, 3.4 Å apart.", "This is the lowest state found from 16 collinear starts. The list's distances and energies, per Mn, are from rougher runs with fewer k-points, on the structure relaxed from parallel spins. With the two compared states relaxed and with the full k-points, this state lies 2.4 meV per Mn below parallel spins. The list leaves out the state without moments, which lies at +247.", "By our own fit to the orders' energies, the couplings compete. So a non-collinear order, which this search leaves out, may be lower.", "In its magnetic order, a distortion strains the crystal by up to 0.4%, which is averaged out in the structure that is given."]}}